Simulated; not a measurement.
{"formula": "BaInGeF", "space_group": "P4/nmm", "property": "Seebeck coefficient against doping and temperature", "of": {"carriers": "holes"}, "method": {"name": "Boltzmann equation at a constant relaxation time, on r²SCAN's bands with spin–orbit coupling and without rVV10", "program": "The DFT code and BoltzTraP2 26.3.1", "known_error": "In our tests on six undoped semimetals at 300 K, it had the wrong sign in four, and missed the measured coefficients by 9 to 177 μV/K. In later tests with the DFT code on ScAs and WSi₂, whose bands overlap by over 1 eV, it had the right signs, and missed their small coefficients by up to 7 μV/K. Our only test on a doped crystal whose bands overlap by over 0.1 eV in r²SCAN was Cu₃SbSe₄, which is really a semiconductor, and there it missed measured coefficients by up to 340 μV/K."}, "notes": ["BoltzTraP2 interpolated the bands from 587 k-points that symmetry leaves distinct, and misses further points near the edges by about 6 meV.", "Each mass is that of one parabolic band with as many holes and the same conductivity or Seebeck coefficient. Those are of the holes alone, and count the undoped crystal's own among them.", "While one sign of carrier conducts, the coefficient depends on how the relaxation time changes with energy, and not on its length. The second set of values has scattering in proportion to the density of states, which in doped crystals missed measurements by more, nearly always falling short, and sometimes had the wrong sign. Among undoped semimetals it had the measured sign in CoSi, NbP, NbAs, TaAs and ScAs, but on r²SCAN's bands not in Fe₂VAl.", "Doping only moves the Fermi level in the static crystal's bands, which is crude at 10²¹ per cm³. Phonon drag and polarons are left out, and whether the crystal can be so doped or so heated isn't calculated."], "caution": "Some of these results are doubtful; see the notes after them.", "values": {"net_doping_per_cm3": [1e+18, 1e+19, 1e+20, 1e+21], "seebeck_coefficient_microvolt_per_K": {"300 K": [-5, -4, 2, 20], "600 K": [7, 8, 11, 23], "900 K": [14, 14, 16, 23]}, "seebeck_coefficient_with_scattering_by_density_of_states_microvolt_per_K": {"300 K": [-7, -6, 1, 21], "600 K": [-8, -8, -1, 21], "900 K": [-20, -19, -14, 15]}, "seebeck_coefficient_by_axis_microvolt_per_K": {"a": {"300 K": [-5, -4, 2, 20], "600 K": [7, 7, 11, 23], "900 K": [14, 14, 16, 23]}, "c": {"300 K": [32, 31, 26, 10], "600 K": [55, 55, 49, 27], "900 K": [77, 76, 72, 46]}}, "conductivity_over_relaxation_time_1e18_per_ohm_m_s": {"300 K": [97, 97, 96, 140], "600 K": [110, 110, 110, 140], "900 K": [110, 110, 110, 130]}, "conductivity_over_relaxation_time_by_axis_1e18_per_ohm_m_s": {"a": {"300 K": [150, 150, 140, 210], "600 K": [160, 160, 160, 210], "900 K": [170, 170, 170, 200]}, "c": {"300 K": [0.81, 0.81, 0.87, 1.1], "600 K": [0.76, 0.77, 0.81, 1.1], "900 K": [0.73, 0.74, 0.78, 1.1]}}, "undoped_seebeck_coefficient_microvolt_per_K": {"300 K": -5, "600 K": 7, "900 K": 14}, "undoped_seebeck_coefficient_with_scattering_by_density_of_states_microvolt_per_K": {"300 K": -7, "600 K": -8, "900 K": -20}, "undoped_seebeck_coefficient_by_axis_microvolt_per_K": {"a": {"300 K": -5, "600 K": 7, "900 K": 14}, "c": {"300 K": 32, "600 K": 55, "900 K": 77}}, "undoped_conductivity_over_relaxation_time_1e18_per_ohm_m_s": {"300 K": 97, "600 K": 110, "900 K": 110}, "undoped_conductivity_over_relaxation_time_by_axis_1e18_per_ohm_m_s": {"a": {"300 K": 150, "600 K": 160, "900 K": 170}, "c": {"300 K": 0.81, "600 K": 0.76, "900 K": 0.73}}, "undoped_carriers_of_each_sign_per_cm3": {"300 K": 2e+20, "600 K": 2.7e+20, "900 K": 3.5e+20}, "fermi_level_below_the_valence_band_top_eV": {"300 K": [0.14, 0.14, 0.16, 0.31], "600 K": [0.14, 0.14, 0.16, 0.31], "900 K": [0.14, 0.14, 0.15, 0.31]}, "conductivity_mass_in_electron_masses": {"300 K": [0.17, 0.17, 0.17, 0.21], "600 K": [0.19, 0.19, 0.19, 0.23], "900 K": [0.21, 0.21, 0.21, 0.26]}, "seebeck_mass_in_electron_masses": {"300 K": [1.5, 1.5, 1.5, 0.92], "600 K": [1.3, 1.3, 1.2, 0.75], "900 K": [1.1, 1.1, 1.0, 0.7]}, "highest_power_factor_over_relaxation_time_1e10_W_per_m_K2_s": {"300 K": 7.2, "600 K": 8.9, "900 K": 7.8}, "doping_at_that_power_factor_per_cm3": {"300 K": 8e+20, "600 K": 8e+20, "900 K": 8e+20}, "seebeck_coefficient_at_that_power_factor_microvolt_per_K": {"300 K": 24, "600 K": 26, "900 K": 25}, "overlap_of_these_bands_eV": 0.33}, "structure": {"origin_choice": 2, "cell": {"a": 4.452, "c": 9.552}, "sites": [["Ba", "2c", 0.25, 0.25, 0.3503], ["In", "2a", 0.75, 0.25, 0], ["Ge", "2c", 0.25, 0.25, 0.8178], ["F", "2b", 0.75, 0.25, 0.5]], "relaxed_in": "r²SCAN+rVV10", "starting_structure": "a calculated one, made by putting other elements into a structure from the Materials Project or the Crystallography Open Database and relaxing it with the learned potential PET-OMat"}, "ground_state": {"method": "r²SCAN+rVV10", "program": "dft", "energy_above_hull_meV_per_atom": 0, "magnetic_order": "none"}, "notes_on_the_results": {"notes": ["The undoped crystal's own electrons and holes change the coefficient by 10 μV/K or more up to 10²⁰ per cm³ at 300 K, up to 10²¹ at 600 K and up to 10²¹ at 900 K, and the second set's often at heavier doping and lower temperature too. Those values, of which some even have their sign reversed, hang on the overlap, and on giving electrons and holes the same relaxation time. r²SCAN can close a real gap. HSE06 gives these bands no gap.", "The bands have an overlap of 0.33 eV, against an overlap of 0.43 eV without spin–orbit coupling. A narrow gap or an overlap can change much with the method, and these results with it.", "Within 0.3 eV of their top, the valence bands have maxima at Γ (one valley) and at a point near k = (0.21, 0, 0) (4 valleys, 0.11 eV lower). Here k is in the reciprocal axes of the conventional cell. Valleys with a barrier of under 15 meV between them count as one.", "If the real crystal has a gap, even HSE06 may leave it too narrow or closed, since the structure was relaxed without one, which can move the bonds that set it.", "The undoped values hang on the overlap, and the coefficient above all on the assumption that electrons and holes have the same relaxation time. At 600 and 900 K the two sets disagree even in its sign, so the bands alone don't settle it.", "The values without an axis are for grains of all orientations side by side. It can conduct under 5% as well along c as it does at best, so the coefficient there is of little use, and a few carriers of the other sign can set it.", "The highest power factor is sought among the dopings of 10¹⁷ to 10²¹ per cm³ that give the coefficient the carriers' own sign, and leave the Fermi level within 0.5 eV of the overlap. At 300, 600 and 900 K its coefficient is under 100 μV/K in size, so the carriers' own conduction of heat would leave a poor thermoelectric.", "The remaining notes are on the crystal's structure and ground state.", "The ground state's bands, in r²SCAN+rVV10, touch or overlap only slightly, and that functional can close a real gap."]}, "run_times": {"this_property": ["r²SCAN single point, 2 runs (8 atoms): 8 s (75 k-points) and 12 s (486 k-points) on 4 vCPUs (AMD EPYC).", "r²SCAN single point with band energies, 3 runs (8 atoms, 256 k-points): from 10 s (bands at 15 k-points) to 32 s (bands at 126 k-points) on 4 vCPUs (AMD EPYC), summing to 55 s.", "r²SCAN single point with band energies (8 atoms, 256 k-points, bands at 379 k-points): 11 s on 16 vCPUs (AMD EPYC).", "r²SCAN+SOC single point with band energies, 4 runs (8 atoms, 294 k-points): from 8 s (bands at 30 k-points) to 76 s (bands at 233 k-points) on 16 vCPUs, summing to 2.8 min.", "BoltzTraP2, band interpolation and Boltzmann transport (8 atoms, 6 bands, 587 irreducible k-points): 17 s on 4 vCPUs (AMD EPYC).", "BoltzTraP2, band interpolation and search for valleys (8 atoms, 6 bands, 587 irreducible k-points): 13 s on 4 vCPUs (AMD EPYC).", "Together these used 55 vCPU-minutes."]}}